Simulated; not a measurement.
{"material": "amorphous La₂O₃", "defect": "C in place of La", "method": "These results are calculated by density functional theory, in the hybrid HSE06 unless a key names another functional. The film is modelled by 6 periodic cells, with no surface, which were chosen from 9 for a low energy and a wide gap. First the learned potential PET-MAD-S 1.6 quenched them from the melt at about 400 K/ps, with springs to keep hot anions from pairing. r²SCAN then aged each by keeping whichever of over 100 local disturbances lowered it, and r²SCAN+rVV10 relaxed it to zero stress. Plain r²SCAN then relaxed its atoms once more. Each site is a random La atom of a cell. The film only relaxes about the defect, and isn't melted or annealed with it, so an impurity that was there during growth may be bonded otherwise. Our plane-wave PAW DFT code relaxed each charge at fixed volume and spin, first in r²SCAN (500 eV) from distorted starts and from the neighbouring charges' structures, and then in HSE06 (450 eV) from the best of those, at Γ. Spin–orbit coupling and zero-point motion are left out. Charged cells have Kumagai and Oba's correction, and vertical levels that of Gake et al., both in our own code, with the film's dielectric constants from perturbation theory in r²SCAN, at Γ in one to three of its cells.", "known_error": "In our tests, mostly on vacancies, H and main-group guests in oxides and nitrides, a site's thermodynamic level in HSE06 moved by 0.05 eV in VASP at the same structures (root mean square), by 0.2 in a cell four times as large, and by 0.2 with 60% more starts, which moved a mean of six sites by 0.1. Most hardly moved, and a few by 1 eV or more. Those starts moved HSE06's vertical levels by 0.4 eV, and formation energies in both HSE06 and r²SCAN by 0.2, apart from two sites in Si₃N₄. Where we compared them, HSE06's gaps of such cells lay from about 1.5 eV under measured ones (SiO₂ and AlN) to about 1 over (Nb₂O₅), so whether a level near an edge is in a real film's gap isn't settled.", "check_against_measurements": "In HSE06, eleven vertical levels in amorphous oxides were 0.9 eV from measured absorption, photoemission and detrapping energies (root mean square), which misses our bar of 0.6, though an absorption also has the attraction that these leave out. The error in a change was 1.2 eV, against 2.1 for predicting none. HSE06's thermodynamic levels in two silicate glasses failed against redox potentials in melts: under 80% of pairs were in order, and changes were worse than predicting none. A melt compensates each charge and these cells don't, and the errors follow the defect's charge, by about 1 eV for each unit.", "definitions": "A level is the Fermi level at which two relaxed charges are equal in energy, whatever barrier lies between them. A vertical level keeps the atoms of its first charge, and has no attraction between electron and hole. Each method's edges are its own highest filled and lowest empty levels of the same cell with nothing added. They can be tail states, and they and the film's own traps can lie on the miscoordinated atoms that a fast quench leaves. U is the level at which a charge gains an electron less that at which it loses one. It is given only at sites where every carrier is on or beside the defect, and the spin on the C changes in both steps with no bond between anions made or broken, so its mean needn't be the difference of the mean levels. A carrier counts as spread if under about half of it lies in a sphere of 15 atoms' volume. So small a cell can't hold a shallow, hydrogen-like state. A state with no unpaired electron is spin-restricted. Each method has its own state of each charge, which is the lowest that it found, except that one with a spread carrier has to be 0.7 eV lower to count, and one with a carrier trapped elsewhere 0.5 eV. Charges that weren't tried can be lower, as the film itself can trap further carriers. A bond is any contact within 0.45 Å of the covalent radii's sum that no third atom bridges at over 80°. Formation energies have the Fermi level at the method's own valence edge, and exchange atoms with graphite and double hcp La. They leave out what the glass itself gained, where undoing the defect shows a gain. If the C held all the change, its formal valence would be the charge plus 3. An atom's spin or share is that in its Voronoi cell.", "charges_tried": ["+1", "0", "−1"], "site": "1 of 6", "place_angstrom": [5.65, 0.74, 4.33], "bonds_of_the_La_that_was_there_in_r2scan": "O at 2.35, O at 2.43, O at 2.43, O at 2.45, O at 2.52, O at 2.54, O at 3.00 Å", "the_host_cells_atoms_by_number_of_bonds_in_r2scan": {"La": {"5": 2, "6": 22, "7": 17, "8": 1}, "O": {"3": 2, "4": 44, "5": 15, "6": 2}}, "structure_before_relaxing_made_from_the_r2scan_host": {"lattice_angstrom": [[12.027, 0.23, 0.23], [0.225, 12.414, -0.317], [0.245, -0.328, 12.133]], "positions_angstrom": {"La1": [8.21, 11.82, 6.51], "La2": [6.06, 0.1, 10.28], "La3": [2.31, 11.12, 9.7], "La4": [4.23, 10.18, 3.52], "La5": [5.82, 3.58, 11.82], "La6": [10.24, 11.91, 10.28], "La7": [8.06, 4.83, 2.61], "La8": [2.68, 5.59, 10.48], "La9": [1.64, 2.22, 10.28], "La10": [10.46, 7.85, 5.32], "La11": [8.44, 8.94, 8.68], "La12": [3.69, 0.41, 1.14], "La13": [8.68, 6.9, 11.78], "La14": [6.08, 7.59, 5.55], "La15": [1.89, 1.33, 4.78], "La16": [4.69, 2.47, 7.89], "La17": [1.86, 6.72, 3.96], "La18": [10.92, 2.04, 8.06], "La19": [7.89, 3.05, 5.91], "La20": [10.48, 9.98, 0.78], "La21": [12.02, 8.44, 9.94], "La22": [10.21, 0.74, 4.25], "La23": [6.44, 10.21, 0.36], "La24": [6.69, 5.4, 8.74], "La25": [4.8, 11.11, 6.89], "La26": [12.77, 10.44, 3.64], "La27": [10.15, 3.08, 11.61], "La28": [5.02, 7.0, 1.94], "La29": [11.16, 4.2, 4.68], "La30": [8.05, 9.98, 3.64], "La31": [2.45, 8.18, 7.1], "La32": [12.13, 0.87, 1.32], "La33": [2.09, 3.74, 1.67], "La34": [11.43, 6.48, 1.63], "La35": [10.75, 5.68, 8.29], "La36": [7.64, 1.15, 1.41], "La37": [1.79, 4.49, 6.97], "La38": [4.96, 8.41, 9.93], "La39": [-0.36, 10.62, 6.63], "La40": [4.68, 4.27, 4.52], "La41": [2.13, 8.89, 0.52], "O42": [6.67, 15.31, 3.55], "O43": [10.18, 0.83, 12.66], "O44": [6.18, 3.08, 9.66], "O45": [8.02, 11.68, 11.45], "O46": [12.71, 5.19, 3.24], "O47": [3.74, 9.72, 8.36], "O48": [10.08, 10.51, 5.04], "O49": [8.19, 8.41, 5.53], "O50": [3.61, -0.27, 5.23], "O51": [4.93, 5.98, 10.16], "O52": [11.24, 11.61, 2.31], "O53": [4.13, 9.05, 5.65], "O54": [0.99, 9.72, 8.24], "O55": [7.79, 3.27, 0.75], "O56": [0.81, 8.76, 5.38], "O57": [8.37, 9.17, 1.33], "O58": [9.26, 3.05, 3.93], "O59": [9.66, 4.15, 6.99], "O60": [2.84, 3.67, 8.86], "O61": [6.36, 1.2, 6.61], "O62": [0.34, 0.31, 9.21], "O63": [3.15, 6.08, 5.79], "O64": [12.26, -0.14, 5.5], "O65": [0.18, 1.83, 3.12], "O66": [6.65, 5.93, 0.74], "O67": [6.82, 10.91, 8.23], "O68": [5.76, 1.3, 12.34], "O69": [12.46, 2.97, 6.36], "O70": [11.65, 3.73, 9.54], "O71": [9.92, 6.11, 3.69], "O72": [10.47, 8.05, 7.76], "O73": [12.19, 3.25, 0.33], "O74": [6.25, 5.93, 3.83], "O75": [5.4, -0.7, 2.39], "O76": [9.75, 11.13, 8.1], "O77": [3.37, 2.08, 2.91], "O78": [2.57, 8.07, 10.4], "O79": [2.37, 11.26, 1.96], "O80": [3.37, 2.91, 5.96], "O81": [1.17, 6.3, 8.57], "O82": [11.95, 6.03, 6.03], "O83": [6.0, 8.74, 3.21], "O84": [3.52, 5.35, 2.78], "O85": [7.18, 8.46, 10.69], "O86": [1.92, 6.2, 12.65], "O87": [3.96, 0.41, 8.9], "O88": [8.23, 12.45, 3.33], "O89": [9.57, 5.42, 0.74], "O90": [2.79, 8.46, 2.81], "O91": [9.47, 1.61, 9.86], "O92": [2.41, 12.83, 11.41], "O93": [6.44, 10.93, 5.06], "O94": [6.06, 4.38, 6.74], "O95": [6.32, 7.57, 7.95], "O96": [8.83, 6.16, 9.56], "O97": [11.71, 8.67, 2.54], "O98": [3.4, 3.55, 11.76], "O99": [4.47, 8.76, 0.38], "O100": [9.95, 9.49, 10.46], "O101": [0.57, 10.22, 11.31], "O102": [11.13, 7.52, 11.95], "O103": [4.73, -1.43, 11.38], "O104": [9.4, 1.2, 6.42], "C105": [5.65, 0.74, 4.33]}}, "gap_in_hse06_ev": 4.92, "gap_in_r2scan_ev": 3.86, "levels": [{"charges": "+1/0", "above_valence_edge_in_hse06_ev": 3.77, "below_conduction_edge_in_hse06_ev": 1.15, "above_valence_edge_in_r2scan_ev": 2.88}, {"charges": "0/−1", "above_valence_edge_in_hse06_ev": 2.92, "below_conduction_edge_in_hse06_ev": 2.01, "above_valence_edge_in_r2scan_ev": 2.06}, {"charges": "+1/−1", "above_valence_edge_in_hse06_ev": 3.34, "below_conduction_edge_in_hse06_ev": 1.58, "above_valence_edge_in_r2scan_ev": 2.47}], "vertical_levels": [{"from_charge": "0", "to_charge": "+1", "above_valence_edge_in_hse06_ev": 1.46, "below_conduction_edge_in_hse06_ev": 3.46}, {"from_charge": "−1", "to_charge": "0", "above_valence_edge_in_hse06_ev": 0.2, "below_conduction_edge_in_hse06_ev": 4.73}], "u_by_charge_in_hse06_ev": {"0": -0.85}, "states_in_hse06": [{"charge": "+1", "unpaired_electrons": 0, "lowest_of_the_charges_tried_at_fermi_levels": "below 3.34 eV", "formation_energy_in_r2scan_ev": 4.46, "correction_included_in_hse06_ev": -0.09, "bonds_of_the_added_C": "O at 1.27, O at 1.27, O at 1.29 Å", "other_minima": [{"uncorrected_energy_over_this_in_hse06_ev": 0.37, "unpaired_electrons": 0}], "unpaired_electrons_tried_in_either_method": [0], "starts": {"HSE06": 2, "r²SCAN": 7}, "largest_force_ev_per_angstrom": 0.016, "relaxed_positions_of_atoms_that_moved_over_0.15_angstrom": {"La1": [8.57, 11.43, 6.35], "La2": [6.02, 0.32, 10.39], "La3": [2.74, 10.8, 10.11], "La4": [4.38, 10.35, 3.61], "La6": [9.94, 12.09, 10.25], "La8": [2.62, 5.27, 10.4], "La9": [1.4, 1.95, 10.13], "La10": [10.54, 7.98, 5.62], "La12": [3.7, 0.56, 1.35], "La14": [6.3, 7.56, 5.66], "La15": [1.86, 1.39, 4.6], "La16": [4.45, 2.31, 7.78], "La17": [1.96, 6.82, 4.01], "La18": [10.64, 2.07, 7.95], "La19": [7.75, 2.79, 5.59], "La20": [10.66, 10.05, 0.69], "La24": [7.0, 4.82, 8.56], "La25": [5.04, 10.75, 7.34], "La27": [9.99, 3.2, 11.54], "La28": [5.16, 7.1, 2.17], "La29": [11.07, 4.35, 4.64], "La30": [8.22, 9.99, 3.44], "La31": [2.61, 8.05, 7.23], "La32": [12.05, 1.14, 1.3], "La33": [1.98, 3.98, 1.56], "La34": [11.32, 6.61, 1.75], "La35": [10.62, 5.52, 8.41], "La36": [7.38, 1.24, 1.68], "La37": [1.61, 4.42, 6.94], "La38": [5.2, 7.7, 10.06], "La39": [0.11, 10.91, 6.94], "La40": [4.62, 4.01, 4.32], "La41": [2.19, 8.45, 0.52], "O42": [6.73, 15.36, 3.19], "O43": [10.22, 0.87, 12.52], "O44": [6.01, 2.65, 9.59], "O45": [7.88, 11.79, 11.48], "O46": [12.68, 5.39, 3.33], "O47": [4.13, 9.31, 8.67], "O48": [10.33, 10.45, 4.89], "O49": [8.17, 8.93, 5.91], "O50": [4.27, 0.09, 5.54], "O51": [5.08, 5.43, 10.08], "O52": [11.5, 11.68, 2.23], "O53": [4.34, 9.07, 5.83], "O54": [1.35, 9.67, 8.39], "O56": [0.93, 8.72, 5.48], "O59": [9.11, 4.1, 7.16], "O60": [2.67, 3.39, 8.78], "O61": [6.2, 0.9, 6.27], "O62": [0.11, 0.3, 8.92], "O63": [2.99, 6.1, 5.91], "O65": [0.13, 1.99, 3.11], "O67": [7.12, 11.01, 8.27], "O68": [5.66, 1.39, 12.44], "O69": [12.2, 3.01, 6.25], "O70": [11.62, 3.62, 9.43], "O71": [9.94, 6.5, 3.88], "O72": [10.37, 7.85, 8.1], "O73": [12.15, 3.27, 0.17], "O74": [6.26, 5.89, 4.02], "O76": [10.02, 11.09, 7.99], "O77": [3.19, 2.42, 2.85], "O78": [2.81, 7.59, 10.4], "O79": [2.62, 11.77, 2.79], "O80": [3.17, 2.94, 5.89], "O81": [1.08, 6.17, 8.61], "O82": [11.69, 5.96, 6.24], "O83": [6.17, 8.82, 3.44], "O85": [7.36, 8.39, 10.68], "O86": [1.78, 5.9, 12.58], "O87": [3.96, 0.13, 8.87], "O88": [8.56, 12.23, 3.09], "O89": [9.56, 5.39, 0.95], "O90": [2.96, 8.61, 2.87], "O91": [9.24, 1.74, 9.78], "O92": [2.33, 12.71, 11.46], "O93": [6.34, 11.34, 4.97], "O94": [5.95, 3.86, 6.68], "O95": [6.68, 7.13, 7.99], "O96": [8.86, 5.31, 10.05], "O97": [12.08, 8.77, 2.26], "O99": [4.65, 8.55, 0.32], "O100": [10.21, 9.73, 10.49], "O101": [1.06, 9.7, 11.47], "O103": [4.63, -1.29, 11.54], "O104": [9.27, 1.08, 6.27], "C105": [5.53, 0.02, 5.63]}}, {"charge": "0", "unpaired_electrons": 1, "carriers": "on or beside the defect", "formation_energy_in_r2scan_ev": 7.35, "bonds_of_the_added_C": "O at 1.36, O at 1.37, O at 1.38 Å", "atoms_with_most_spin": [{"atom": "C105", "spin": 0.6}, {"atom": "O50", "spin": 0.12, "from_the_added_atom_angstrom": 1.4, "bonds": "C at 1.36, La at 2.59, La at 2.66, La at 2.86, La at 3.04 Å"}, {"atom": "O61", "spin": 0.11, "from_the_added_atom_angstrom": 1.4, "bonds": "C at 1.37, La at 2.57, La at 2.62, La at 2.69 Å"}], "unpaired_electrons_tried_in_either_method": [1], "starts": {"HSE06": 1, "r²SCAN": 15}, "largest_force_ev_per_angstrom": 0.015, "relaxed_positions_of_atoms_that_moved_over_0.15_angstrom": {"La1": [8.49, 11.42, 6.39], "La2": [6.06, 0.32, 10.35], "La3": [2.78, 10.8, 10.06], "La4": [4.42, 10.43, 3.62], "La6": [9.98, 12.07, 10.24], "La8": [2.63, 5.25, 10.38], "La9": [1.36, 1.92, 10.11], "La10": [10.51, 7.96, 5.6], "La12": [3.71, 0.56, 1.31], "La13": [8.67, 6.77, 11.86], "La14": [6.28, 7.59, 5.64], "La15": [1.9, 1.36, 4.6], "La16": [4.43, 2.25, 7.74], "La17": [1.95, 6.84, 3.99], "La18": [10.57, 2.08, 7.96], "La19": [7.66, 2.64, 5.57], "La20": [10.65, 10.02, 0.69], "La21": [12.13, 8.34, 9.96], "La22": [10.35, 0.68, 4.22], "La23": [6.39, 10.26, 0.2], "La24": [6.99, 4.77, 8.5], "La25": [5.05, 10.87, 7.24], "La27": [9.98, 3.18, 11.55], "La28": [5.15, 7.12, 2.16], "La30": [8.18, 10.05, 3.44], "La31": [2.64, 8.11, 7.2], "La32": [12.06, 1.13, 1.31], "La33": [1.99, 3.99, 1.56], "La34": [11.33, 6.58, 1.74], "La35": [10.59, 5.51, 8.41], "La36": [7.37, 1.23, 1.67], "La37": [1.59, 4.43, 6.93], "La38": [5.2, 7.71, 9.98], "La39": [0.06, 10.89, 6.91], "La40": [4.61, 4.03, 4.32], "La41": [2.2, 8.45, 0.49], "O42": [6.72, 15.4, 3.16], "O43": [10.25, 0.87, 12.5], "O44": [5.99, 2.65, 9.56], "O45": [7.89, 11.78, 11.47], "O46": [12.68, 5.38, 3.34], "O47": [4.14, 9.36, 8.62], "O48": [10.31, 10.47, 4.88], "O49": [8.19, 8.89, 5.89], "O50": [4.24, 0.08, 5.62], "O51": [5.07, 5.43, 10.06], "O52": [11.52, 11.66, 2.21], "O53": [4.32, 9.08, 5.8], "O54": [1.32, 9.67, 8.36], "O59": [9.05, 4.03, 7.18], "O60": [2.63, 3.36, 8.77], "O61": [6.22, 0.75, 6.56], "O62": [0.03, 0.29, 8.93], "O63": [2.96, 6.12, 5.91], "O64": [12.41, -0.12, 5.55], "O65": [0.14, 1.97, 3.13], "O67": [7.1, 10.94, 8.31], "O69": [12.18, 3.0, 6.29], "O70": [11.54, 3.58, 9.48], "O71": [9.92, 6.45, 3.86], "O72": [10.37, 7.83, 8.08], "O74": [6.23, 5.92, 4.01], "O75": [5.42, -0.78, 2.25], "O76": [9.99, 11.04, 8.0], "O77": [3.2, 2.42, 2.84], "O78": [2.79, 7.58, 10.34], "O79": [2.62, 11.79, 2.75], "O80": [3.15, 2.96, 5.87], "O81": [0.98, 6.09, 8.67], "O82": [11.64, 5.94, 6.24], "O83": [6.16, 8.83, 3.42], "O84": [3.53, 5.52, 2.8], "O85": [7.36, 8.36, 10.66], "O86": [1.78, 5.9, 12.57], "O87": [3.89, 0.12, 8.92], "O88": [8.58, 12.28, 3.07], "O89": [9.56, 5.37, 0.94], "O90": [2.96, 8.64, 2.85], "O91": [9.17, 1.69, 9.79], "O92": [2.33, 12.7, 11.45], "O93": [6.36, 11.3, 4.98], "O94": [5.92, 3.8, 6.62], "O95": [6.64, 7.08, 7.95], "O96": [8.82, 5.3, 10.04], "O97": [12.08, 8.74, 2.27], "O99": [4.63, 8.53, 0.27], "O100": [10.2, 9.7, 10.5], "O101": [1.06, 9.67, 11.46], "O103": [4.64, -1.28, 11.53], "O104": [9.28, 1.02, 6.28], "C105": [5.6, 0.13, 5.52]}}, {"charge": "−1", "unpaired_electrons": 0, "carriers": "on or beside the defect", "lowest_of_the_charges_tried_at_fermi_levels": "above 3.34 eV", "formation_energy_in_r2scan_ev": 9.41, "correction_included_in_hse06_ev": 0.22, "bonds_of_the_added_C": "O at 1.29, O at 1.31, La at 2.68 Å", "other_minima": [{"uncorrected_energy_over_this_in_hse06_ev": 0.1, "unpaired_electrons": 0}], "unpaired_electrons_tried_in_either_method": [0, 2], "starts": {"HSE06": 2, "r²SCAN": 24}, "largest_force_ev_per_angstrom": 0.016, "relaxed_positions_of_atoms_that_moved_over_0.15_angstrom": {"La1": [9.13, 11.31, 6.5], "La2": [6.18, 0.44, 10.46], "La3": [2.84, 11.03, 10.01], "La4": [4.25, 10.47, 3.78], "La5": [5.69, 3.78, 11.73], "La6": [9.75, 12.01, 10.01], "La8": [2.57, 5.43, 10.37], "La11": [8.4, 8.62, 8.65], "La12": [3.76, 0.63, 1.38], "La14": [6.27, 7.54, 5.58], "La15": [1.89, 1.28, 4.62], "La16": [4.51, 2.4, 7.79], "La17": [1.89, 6.86, 3.98], "La18": [10.52, 2.13, 7.91], "La19": [7.67, 2.76, 5.54], "La20": [10.17, 10.54, 0.6], "La21": [12.13, 8.58, 10.0], "La22": [10.29, 0.68, 4.04], "La23": [6.31, 10.34, 0.29], "La24": [7.03, 4.91, 8.54], "La25": [5.18, 11.04, 7.12], "La26": [12.76, 10.41, 3.79], "La28": [5.1, 7.17, 2.11], "La30": [8.09, 10.01, 3.45], "La31": [2.76, 8.19, 7.19], "La33": [1.94, 3.97, 1.56], "La34": [11.3, 6.67, 1.74], "La36": [7.21, 1.28, 1.94], "La37": [1.65, 4.43, 6.88], "La38": [5.14, 7.86, 10.0], "La39": [1.04, 11.35, 6.92], "La40": [4.56, 4.1, 4.29], "La41": [2.16, 8.65, 0.45], "O42": [6.67, 15.49, 3.15], "O43": [10.61, 0.44, 12.19], "O44": [6.11, 2.85, 9.64], "O45": [7.94, 11.76, 11.63], "O46": [12.63, 5.33, 3.27], "O47": [4.25, 9.59, 8.6], "O48": [10.22, 10.33, 4.67], "O49": [8.21, 8.78, 5.84], "O50": [3.09, -0.66, 6.01], "O51": [5.05, 5.55, 10.12], "O52": [11.59, 11.49, 2.14], "O53": [4.55, 9.04, 5.84], "O54": [1.4, 9.67, 8.44], "O55": [7.96, 3.14, 0.82], "O56": [1.3, 8.93, 5.58], "O58": [9.23, 2.92, 3.8], "O59": [9.11, 4.04, 7.23], "O60": [2.75, 3.58, 8.75], "O61": [6.0, 0.91, 6.3], "O62": [1.35, 0.25, 9.04], "O63": [3.0, 6.11, 5.9], "O64": [12.14, -0.05, 5.37], "O67": [7.67, 11.05, 8.32], "O68": [5.68, 1.54, 12.46], "O69": [12.22, 2.98, 6.3], "O70": [11.58, 3.55, 9.51], "O71": [9.73, 6.14, 3.76], "O76": [10.8, 12.03, 7.85], "O77": [3.18, 2.48, 2.89], "O78": [2.77, 7.73, 10.35], "O79": [2.57, 11.84, 2.66], "O80": [3.2, 2.93, 5.88], "O81": [0.94, 6.18, 8.71], "O82": [11.74, 5.93, 6.09], "O83": [6.04, 8.87, 3.4], "O84": [3.51, 5.54, 2.73], "O86": [1.71, 6.06, 12.55], "O87": [4.44, 0.31, 8.92], "O88": [8.84, 11.96, 2.43], "O90": [2.9, 8.7, 2.83], "O91": [9.21, 1.8, 9.83], "O92": [2.56, 12.89, 11.52], "O93": [6.68, 11.46, 4.98], "O94": [5.97, 3.99, 6.68], "O95": [6.55, 7.16, 7.95], "O97": [11.94, 8.24, 3.35], "O99": [4.51, 8.64, 0.26], "O100": [10.11, 9.71, 10.26], "O101": [1.15, 9.96, 11.44], "O102": [11.08, 7.94, 12.21], "O103": [4.74, -1.14, 11.59], "O104": [9.18, 1.07, 6.14], "C105": [6.54, 0.35, 5.27]}}]}